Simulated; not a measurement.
{"formula": "SrCuSeF", "space_group": "P4/nmm", "property": "large polarons", "method": {"name": "r²SCAN, by Fröhlich's model and Feynman's solution of it, from the band masses, the Born charges and the vibrations at Γ", "program": "dft", "known_error": "In our tests on six simple semiconductors and halides, the electrons' coupling lay within 20% of the value that follows from measurements in five (listed by Devreese, arXiv:cond-mat/0004497) and was half of it in CuCl (whose measured phonon we took from memory), and holes, edges of d or f bands and compounds of Pb, Bi or Po weren't tested."}, "notes": ["Spin–orbit coupling is left out. Where the edge is made of the p, d or f levels of Se, it can change a mass severalfold, and the other values change with the mass.", "Masses are in electron masses, at the polar phonons' energy from each band edge, and α is the Fröhlich coupling. The model leaves out short-range forces, which can trap a carrier whatever its α.", "The remaining notes are on the crystal's structure and ground state.", "r²SCAN puts Cu's and Ag's filled d levels too high, so such a compound's gap is typically 0.6 to 1.1 eV too narrow, and can close."], "values": {"electron_frohlich_coupling": 1.27, "electron_polaron_binding_meV": 39, "electron_polaron_mass_m_e": 0.36, "hole_frohlich_coupling": null, "hole_polaron_binding_meV": null, "hole_polaron_mass_m_e": null, "mean_longitudinal_polar_phonon_meV": 30}, "structure": {"origin_choice": 2, "cell": {"a": 4.051, "c": 8.842}, "sites": [["Sr", "2c", 0.25, 0.25, 0.3392], ["Cu", "2a", 0.75, 0.25, 0], ["Se", "2c", 0.25, 0.25, 0.8317], ["F", "2b", 0.75, 0.25, 0.5]], "relaxed_in": "r²SCAN", "starting_structure": "a calculated one from the Materials Project"}, "ground_state": {"method": "r²SCAN", "program": "dft", "energy_above_hull_meV_per_atom": 0, "magnetic_order": "none"}, "notes_on_the_results": {"notes": ["ε∞ is 5.33 and ε₀ is 12.3, and 1/ε∞ − 1/ε₀, as a mean over directions, is 0.108. The longitudinal polar modes that screen most lie between 19 and 45 meV.", "Electrons, at Γ: the conductivity mass is 0.28, and α uses ⟨√m⟩² = 0.29. Summed over the polar modes, α is 1.27, and with a mean phonon of 30 meV the length √(ħ/2mω) is 21.0 Å. The polaron is bound by 38.7 meV, and its mass is 0.36.", "Holes, at Γ: the conductivity mass is 1.8, and α uses ⟨√m⟩² = 1.7, over 2 bands. Summed over the polar modes, α is 3.22, and with a mean phonon of 31 meV the length √(ħ/2mω) is 8.6 Å. The polaron is bound by 105 meV, and its mass is 21. With the band's anisotropy, the coupling is taken to add to the polaron's mass as α = 6.73 would in a round band. The bands' mixing, which is left out, would make the polaron heavier. By direction and band, the masses run from about 0.30 to 200 or more, so one mass stands for them only roughly. The polaron's mass is unsure, since at so strong a coupling it rises steeply with any error in α, and the carrier may trap itself. None of these numbers for the holes counts as a value, since in some directions their band turns back short of the energy at which its mass is fitted, which can make the conductivity mass several times too light."]}, "run_times": {"this_property": ["r²SCAN DFPT Γ-point phonons, permittivity and Born charges with their ground state (8 atoms, 100 k-points, 400-point k-mesh for the field's response in a reduced basis): 2.4 min on 16 vCPUs (Intel Xeon).", "r²SCAN single point with band energies (8 atoms, 64 k-points, bands at 49 k-points): 11 s on 4 vCPUs (Intel Xeon).", "Together these used 39 vCPU-minutes."]}}